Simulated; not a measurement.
{"property": "XPS core-level shifts at a defect", "host": "zinc-blende InP", "formula": "InP", "space_group": "F-43m", "defect": "N on a site of P next to O on a site of P", "symbol": "N_P–O_P(-1)", "charge": -1, "series": ["Core-level shifts of N in zinc-blende InP", "Core-level shifts of O in zinc-blende InP", "Core-level shifts of the host's atoms around a guest on a site of P next to O on a site of P in zinc-blende InP"], "method": "Every value is calculated by DFT, and not measured, in the plane-wave PAW program VASP 6.6.1. The cell has 216 sites, on a lattice from r²SCAN in our DFT code, with one mean-value k-point, a cutoff of 410 eV and the PAW files In, N, O and P_GW. The In that gets a hole has In_d instead, whose d shell is in the valence, both with the hole and without, but not in the relaxation or the table of atoms. The start is the lowest state of this charge in an earlier search of many sites, shapes and spins, in r²SCAN and HSE06. Its relaxation is in the meta-GGA r²SCAN, as a closed shell. That state's bonds, charges and core levels are used to choose at most three atoms, within 5.5 Å of the defect. On that structure, r²SCAN, the screened hybrid HSE06 and the GGA PBEsol give each one's binding energy as the difference of two total energies (ΔSCF), without and with a whole core hole. Its electron leaves the cell, the valence electrons relax, and the atoms and the other core electrons are held. The hole has no spin, and there is no spin–orbit coupling. Such an energy holds a constant of the PAW file, so only its shift is given, from a reference in the same supercell. Our own code aligns each cell with the perfect one by its far atoms' core levels, and takes out the potential of a charged defect's images, as Kumagai and Oba's point charges (Phys. Rev. B 89, 195205) in the crystal's calculated static permittivity. Bader charges are from critic2, with the smooth valence density summed in the whole density's basins, so they can differ from all-electron ones. The warm-ups start from neutral atoms' density, which in a charged cell draws a harmless warning from VASP's mixer (BRMIX).", "definitions": "A positive shift is to a higher binding energy. It's that between two peaks of one sample, with one Fermi level, in the limit of few defects. A defect that moves the Fermi level also moves all the peaks together, which isn't counted. A charged defect's own potential is counted, with no screening by free carriers or by a nearby defect of the other sign. The initial-state part is from the Kohn–Sham core level in the ground state, and the screening part is the rest, which is negative where the electrons screen the hole better than at the reference. The final state is the one that an SCF with a closed shell reached, and there are no satellites, widths or intensities. Few atoms lie beside a dilute defect, so a shift doesn't show that its peak could be seen. A small v is a vacancy.", "lab_check": "This method missed its lab check, whose mark was a mean miss of 25%. On 36 shifts of a host's atom with one or two known bonds changed, r²SCAN's mean miss was 0.63 eV, or 56% of the measured shifts' mean size (59% in HSE06 and 52% in PBEsol). Of the 34 that were measured at 0.3 eV or more, it gave 33 the right sign and 1 almost no shift, but it gave the smaller shift of Si–H in silicon the wrong sign. All are lines of O, C, Si, Ge or As, so no metal's line was checked, and none was measured at a lone defect in a bulk crystal. They are of the same bond at a surface, at an interface or in a film, where its strain, screening and charge differ. Our shift was too large in 13 of the 14 where our defect was charged (mostly O–H), and too small in 15 of the 22 where it was neutral. On 6 shifts between two forms of a guest, mostly in heavily doped or implanted samples, r²SCAN's mean miss was 2.55 eV (89%), with every sign right. Most of that miss is from two shifts in SiO₂ between forms of opposite charge, which it made about 2.5 times too large.", "known_error": "In our tests in r²SCAN, a cell about twice as large moved 35 shifts at 16 charged defects by a mean 0.02 eV (1.5% of their mean size) and at most 0.08, and 12 shifts at 6 neutral ones by a mean 0.04 eV (6%) and at most 0.15, at a deep defect in silicon. A cutoff of 600 eV with harder PAW files for the light elements moved 20 shifts by a mean 0.01 eV (0.7%). Like atoms' core levels in the perfect cells differ by up to 0.04 eV, and mostly by under 0.01, so a shift of under 0.1 eV means little. Searching 61 defects again, with three times the random moves, found a lower state at 7 of their 183 stable charges (4%).", "notes": ["With one k-point, atoms that should be alike beside a deep defect in silicon can differ in their places and shifts, and the most shifted of them is the one given. This host's narrow gap probably gives it the same error."], "lines": [{"line": "N 1s", "atom": "N1", "which": "the defect's own N", "neighbours_in_r²SCAN": "4 In at 2.20 to 2.34 Å", "Bader_charge_in_r²SCAN_e": -1.25, "against": "the line of N_P(0) in the same crystal", "shift_eV": {"r²SCAN": -0.73, "HSE06": -0.77, "PBEsol": -0.64}, "agreement_between_methods": "The three methods agree on the sign. They span 0.13 eV, or 18% of their mean size.", "parts_in_r²SCAN_eV": {"initial_state": -0.68, "screening": -0.05}, "alignment_and_images_included_in_r²SCAN_eV": -0.19, "reference_sites_in_r²SCAN": [{"neighbours": "4 In at 2.25 Å", "Bader_charge_e": -1.27}]}, {"line": "O 1s", "atom": "O2", "which": "the defect's own O", "neighbours_in_r²SCAN": "3 In at 2.16 to 2.19 Å", "Bader_charge_in_r²SCAN_e": -1.12, "against": "the line of O_P(+1) in the same crystal", "shift_eV": {"r²SCAN": -1.34, "HSE06": -1.39, "PBEsol": -1.19}, "agreement_between_methods": "The three methods agree on the sign. They span 0.20 eV, or 15% of their mean size.", "parts_in_r²SCAN_eV": {"initial_state": -1.5, "screening": 0.16}, "alignment_and_images_included_in_r²SCAN_eV": -0.36, "reference_sites_in_r²SCAN": [{"neighbours": "4 In at 2.34 Å", "Bader_charge_e": -1.14}]}, {"line": "In 3d", "atom": "In9", "which": "the In whose bonds the defect changes most, or one of several such, which is on or near a site of its own, 2.3 Å from the nearest part of the defect", "neighbours_in_r²SCAN": "1 N at 2.34 Å, 2 P at 2.73 Å and 1 O at 2.91 Å", "Bader_charge_in_r²SCAN_e": 0.63, "against": "the line of In in the perfect crystal", "shift_eV": {"r²SCAN": -0.92, "HSE06": -0.94, "PBEsol": -0.82}, "agreement_between_methods": "The three methods agree on the sign. They span 0.12 eV, or 13% of their mean size.", "parts_in_r²SCAN_eV": {"initial_state": -0.76, "screening": -0.16}, "alignment_and_images_included_in_r²SCAN_eV": -0.23, "reference_sites_in_r²SCAN": [{"neighbours": "4 P at 2.56 Å", "Bader_charge_e": 0.82}]}], "structure_in_r²SCAN": {"shape": "One N lies on a 4-fold site of P, with 4 In at 2.20 to 2.34 Å. One O lies 0.61 Å from a 4-fold site of P, with 3 In at 2.16 to 2.19 Å. Those two atoms are 4.85 Å apart.", "largest_force_eV_per_Å": 0.04, "triplet_above_the_closed_shell_at_this_structure_and_k_point_eV": 0.97, "references": {"N_P(0)": "One N lies on a 4-fold site of P, with 4 In at 2.25 Å.", "O_P(+1)": "One O lies on a 4-fold site of P, with 4 In at 2.34 Å."}, "primitive_cell_Å": ["2.9534 -2.9534 0.0000", "-2.9534 0.0000 -2.9533", "2.9534 2.9534 0.0000"], "supercell_matrix": [[-3, -6, -3], [-3, 0, 3], [-3, 0, -3]], "nearest_image_Å": 17.7}, "run_times": ["r²SCAN relaxation in VASP, with core levels and a triplet's single point, 3 runs (216 atoms): 1,974 to 9,369 s each on 16 vCPUs (AMD EPYC, Intel Xeon).", "r²SCAN relaxation of the perfect cell in VASP, with core levels (216 atoms): 463 s on 16 vCPUs (Intel Xeon).", "r²SCAN single point in VASP, and its Bader charges in critic2, 4 runs (216 atoms): 436 to 1,017 s each on 16 vCPUs (AMD EPYC, Intel Xeon).", "r²SCAN single points without a core hole and with each, in VASP, from a semilocal warm-up, 6 runs (216 atoms): 1,301 to 3,978 s each on 16 vCPUs (AMD EPYC, Intel Xeon).", "HSE06 single point without a core hole, in VASP, from a semilocal warm-up, 6 runs (216 atoms): 1,694 to 3,519 s each on 16 vCPUs (AMD EPYC, Intel Xeon).", "HSE06 single point with a core hole, in VASP, from a semilocal warm-up, 7 runs (216 atoms): 1,981 to 3,370 s each on 16 vCPUs (AMD EPYC, Intel Xeon).", "PBEsol single points without a core hole and with each, in VASP, from a semilocal warm-up, 6 runs (216 atoms): 555 to 1,121 s each on 16 vCPUs (AMD EPYC, Intel Xeon).", "PBEsol single point without a core hole, in VASP, from a semilocal warm-up (216 atoms): 196 s on 16 vCPUs (Intel Xeon)."]}